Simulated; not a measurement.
{"material": "rutile TiO₂ with 2 Y for Ti and 1 O vacancy in 8 formula units, in the lowest arrangement found, as a (110) film clamped to the lattice of IrO₂", "wanted": "its permittivity, soft modes and gap, as a capacitor's dielectric", "series": ["rutile TiO₂ with 2 M for Ti and 1 O vacancy in 8 formula units, in the lowest arrangement found, as a (110) film clamped to the lattice of IrO₂: M changes", "rutile TiO₂ with 2 Y for Ti and 1 O vacancy in 8 formula units, in the lowest arrangement found, as a (110) film clamped to the lattice of an electrode: the electrode changes", "rutile TiO₂ with 2 Y for Ti and 1 O vacancy in 8 formula units, in the lowest arrangement found, as a (hkl) film clamped to the lattice of IrO₂: the film's plane changes"], "method": "Plane-wave PAW DFT in VASP 6.6.1 (a patched build, r10), at 0 K and without spin, in a neutral periodic cell, Ti₆Y₂O₁₅. It has a cutoff of 600 eV, mostly the GW potentials, a correction for Pulay stress, and 16 k-points, moved a quarter of a step off Γ. The learned potential PET-MAD relaxed all 16 distinct arrangements of the added and missing atoms, and the film keeps the stress-free cell's. It then searched for distortions from 33 shaken starts, and PBEsol relaxed its lowest minimum. The arrangements had two searches, of which the second and longer favoured symmetric ones, and replaced the first only if PBEsol put it 3 meV per formula unit lower. As the cell repeats, its added Y atoms form endless sheets of sites under 4.7 Å apart. Each functional relaxed the atoms and the lattice itself, and went on downhill wherever a vibration at Γ was unstable, alone or with a strain, whose stiffness was taken from the learned potential. So only distortions with this cell's period were tried. The film is a bulk cell with no surfaces, which can stretch and shear out of its plane. Its strain is counted from the stress-free cell's lattice in the same functional, with the shear that its dopants' order gives it, and is positive in tension. The electrode gives only its lattice, which is relaxed in that functional without spin. The misfit is between the two crystals' lattices, each averaged to its ideal phase's symmetry. Force constants are by central differences: along all 66 directions in PBEsol, and along the soft and polar ones (10 in r²SCAN+rVV10 and 29 in the LDA) in the others, with PBEsol's between the rest. Optical permittivities and Born charges are by perturbation theory, which VASP doesn't have for meta-GGAs. So each permittivity that is labelled r²SCAN+rVV10 has that functional's structure and forces, but PBEsol's optical part and Born charges on that structure. For fields of 1 MV/cm, the atoms are relaxed at fixed strain under the field's forces on their zero-field Born charges, with the symmetry that the field leaves. Gaps are on a finer mesh through Γ. A hybrid's is for the r²SCAN+rVV10 structure, as PBEsol's gap there plus the hybrid's change from it on a coarse mesh. The dielectric-dependent hybrid is PBE0 with its share of exact exchange set to 1 over PBEsol's mean optical permittivity there.", "definitions": "Permittivities are relative and at fixed strain, for one domain with classical ions at 0 K, and have no part from moving walls, hopping defects or carriers. a, b and c are the conventional axes of the ideal rutile structure, as this cell deforms them. Where it shears them, values along a, b and c are along the three perpendicular directions that lie nearest to them. A mean is a third of the trace. A numerical range is for every force constant being 0.1 eV/Å² stiffer or softer, and a permittivity is given as over a value where a direction that carries a dipole is too flat to resolve. The permittivity between two fields is the change in electric displacement over the change in field, each applied to the relaxed cell. An axis's soft mode is the lowest transverse vibration that gives at least a tenth of the ions' permittivity along it, or else the one that gives most. Where several give about a tenth, a slight change in the forces can change which that is. Even with no strain, a film's plane can split equal vibrations, and so their share. A negative frequency is an imaginary one. A polar distortion is one that allows a polarisation which the ions on their ideal sites wouldn't, and may be only a dopant's off-centring. Shifts are from the nearest ideal sites, less the anions' mean shift. Their polarisation has no part from the electrons, and includes that of the atoms that move around a dopant or vacancy, which isn't ferroelectricity. Space groups hold within 0.012 Å, and coordinations are Hoppe's effective ones. A cell's framework is the bonds of the cations on Ti's sites, up to 1.3 times each one's mean length. The cell counts as its phase while it keeps most of the ideal framework's bonds, gains few others, and keeps roughly its shape, so it may be tilted, distorted, or rebuilt around a dopant.", "known_errors": ["Against measurements, where the first method is judged by marks that were set beforehand. In these checks alone, a cell with any polar distortion counts as having a 1/ε of 0, since none of the measured crystals is ferroelectric.", "1/ε of rutile, anatase, SnO₂ and GeO₂ at room temperature, in r²SCAN+rVV10, PBEsol and the LDA: 7 values are off by a mean 27%, 31% and 21%, or with signs −23%, −31% and −19% (mark 20%). That misses.", "1/ε of rutile, titanates and BaZrO₃ under 50 K, in r²SCAN+rVV10, PBEsol and the LDA: 6 values are off by a mean 32%, 49% and 31%, or with signs −27%, −49% and −2.7% (mark 20%). That misses.", "1/ε between undoped oxides or their axes, in r²SCAN+rVV10, PBEsol and the LDA: 20 changes are off by 23%, 24% and 26% of their mean size (mark 50%); the sign is right in 20, 20 and 20 of 20 (mark 80%). That passes. Scored again afterwards, with each polar cell's own permittivity: 20 changes are off by 24%, 26% and 26% of their mean size; the sign is right in 20, 19 and 20 of 20.", "1/ε with doping or alloying, in rutile, perovskites and MgO, where Al in rutile has only a sign, in r²SCAN+rVV10, PBEsol and the LDA: 7 changes are off by 132%, 122% and 136% of their mean size (mark 50%); the sign is right in 8, 5 and 7 of 10 (mark 80%). That misses. Scored again afterwards, with each polar cell's own permittivity: 7 changes are off by 62%, 72% and 63% of their mean size; the sign is right in 8, 6 and 7 of 10.", "Anatase's soft mode under strain, with no measurement on strained rutile, in r²SCAN+rVV10, PBEsol and the LDA: 3 changes are off by 113%, 121% and 62% of their mean size (mark 50%); the sign is right in 3, 3 and 3 of 3 (mark 100%). That misses.", "SrTiO₃'s permittivity between ±1 MV/cm at room temperature, from a fit that is probably extrapolated, and which of two directions in rutile a field lowers more, in r²SCAN+rVV10, PBEsol and the LDA: 1 value is off by 39%, 54% and 17%, or with signs 39%, 54% and 17% (mark 30%); the sign is right in 1, 1 and 1 of 1 (mark 100%). That misses.", "Undoped oxides' soft modes at room temperature, in r²SCAN+rVV10, PBEsol and the LDA: 11 values are off by a mean 17%, 27% and 15%, or with signs −14%, −27% and −9% (mark 15%). That misses.", "Lattice constants from rutile to RuO₂, IrO₂ and SnO₂, in r²SCAN+rVV10, PBEsol and the LDA: 6 changes are off by 10%, 17% and 16% of their mean size (mark 20%); the sign is right in 6, 6 and 6 of 6 (mark 100%). That passes.", "Undoped oxides' lattice constants at room temperature, in r²SCAN+rVV10, PBEsol and the LDA: 12 values are off by a mean 0.2%, 0.3% and 1.2%, or with signs −0.2%, −0.3% and −1.2% (mark 0.5%). That passes.", "Undoped oxides' optical permittivity, which for the first method is PBEsol's on its structure, in r²SCAN+rVV10, PBEsol and the LDA: 7 values are off by a mean 15%, 16% and 15%, or with signs 15%, 16% and 15% (mark 10%). That misses.", "Undoped oxides' gaps, mostly optical ones, in HSE06, the dielectric-dependent hybrid, r²SCAN+rVV10, PBEsol and the LDA: 18 values are off by a mean 8%, 6%, 29%, 42% and 40%, or with signs −2.6%, 3.0%, −29%, −42% and −40% (mark 10%); 11 changes are off by 38%, 20%, 38%, 48% and 43% of their mean size (mark 50%); the sign is right in 10, 11, 10, 9 and 10 of 11 (mark 80%). That passes.", "Undoped rutile TiO₂ is much too soft here. Its permittivity in r²SCAN+rVV10 is about 270 along a and 440 along c, against a measured 90 and 167 at room temperature, and 115 and 251 at 4 K (Samara and Peercy). So it probably turns polar too readily with strain or dopants. In PBEsol even the stress-free crystal distorts, by its vibration at (½, ½, ¼), which the real one doesn't.", "A ferroelectric cell's permittivity is that of one frozen domain. So a dopant or strain that makes it more polar can lower it here, and yet raise it at room temperature, by bringing the Curie point nearer. No such permittivity has a check against measurements.", "A finer k-mesh moved a soft mode's force constant by up to 0.1 eV/Å² in rutile, anatase and SrTiO₃, which is about 3% of a permittivity of 100, and 30% of one of 1,000. Equivalent axes can differ by as much. Four cases were repeated whole on finer meshes, which moved their gaps by under 1%.", "In the first 63 repeats in Quantum ESPRESSO, with other potentials, PBEsol's 1/ε differed by a median 3%. Soft crystals differed more: KTaO₃'s permittivity was about 330 here and 2,500 there, and BaO's 109 and 75.", "A doped cell is one arrangement, and not an average over them. So the arrangement, and the cell's shape, can decide the sign of a change, and of a trend with the share.", "The learned potential slightly favours polar forms. Of the first 135 cells that were searched again from another seed, two ended lower, by 1 and 4 meV per formula unit. "], "doubts": ["Some of these results are doubtful; see the notes after them."], "static_permittivity_normal_to_the_film": {"r²SCAN+rVV10": 15.8, "PBEsol": 16.1, "LDA": 17.0}, "static_permittivity_along_a_b_c": {"r²SCAN+rVV10": [33.0, 25.8, 94.3], "PBEsol": [32.1, 25.1, 93.6], "LDA": [32.1, 28.2, 38.5]}, "mean_static_permittivity": {"r²SCAN+rVV10": 51.0, "PBEsol": 50.3, "LDA": 33.0}, "principal_static_permittivities": {"r²SCAN+rVV10": [15.6, 43.3, 94.3], "PBEsol": [15.9, 41.3, 93.6], "LDA": [16.6, 30.7, 51.6]}, "optical_permittivity_along_a_b_c": {"PBEsol on the r²SCAN+rVV10 structure": [5.62, 5.32, 6.03], "PBEsol": [5.6, 5.3, 6.0], "LDA": [5.95, 5.5, 6.2]}, "normal to the film": {"static_permittivity's_numerical_range": {"r²SCAN+rVV10": [15.6, 16.1], "PBEsol": [15.9, 16.4], "LDA": [16.8, 17.2]}, "permittivity_between_fields_of_±1_MV_per_cm": {"r²SCAN+rVV10": 15.9, "PBEsol": 16.1, "LDA": 17.1}, "polarisation_gained_in_each_field_uC_per_cm2": {"r²SCAN+rVV10": [1.32, 1.31], "PBEsol": [1.34, 1.33], "LDA": [1.42, 1.42]}, "energy_stored_in_each_field_J_per_cm3": {"r²SCAN+rVV10": [0.65, 0.66], "PBEsol": [0.67, 0.66], "LDA": [0.71, 0.71]}}, "soft_mode_along_a_b_c_per_cm": {"r²SCAN+rVV10": [121, 132, 51], "PBEsol": [125, 133, 53], "LDA": [225, 229, 76]}, "its_share_of_the_ions'_permittivity": {"r²SCAN+rVV10": [0.15, 0.26, 0.62], "PBEsol": [0.11, 0.2, 0.63], "LDA": [0.1, 0.15, 0.19]}, "the_cell's_lowest_and_highest_optical_vibration_per_cm": {"PBEsol": [53, 851]}, "gap_eV": {"r²SCAN+rVV10": 3.08, "PBEsol": 2.68, "LDA": 2.43, "HSE06": 4.32, "dielectric-dependent hybrid": 4.37}, "dielectric-dependent_hybrid's_share_of_exact_exchange": 0.177, "space_group": {"r²SCAN+rVV10": "Cm, with a polar distortion", "PBEsol": "Cm, with a polar distortion", "LDA": "P1, with a polar distortion"}, "a_b_c_A": {"r²SCAN+rVV10": [4.82, 4.529, 3.167], "PBEsol": [4.825, 4.548, 3.161], "LDA": [4.823, 4.334, 3.145]}, "angles_deg": {"r²SCAN+rVV10": [90.0, 90.0, 79.6], "PBEsol": [90.0, 90.0, 79.2], "LDA": [89.6, 89.7, 81.0]}, "volume_per_formula_unit_A3": {"r²SCAN+rVV10": 34.0, "PBEsol": 34.07, "LDA": 32.47}, "mean_polar_shift_of_Ti_along_a_b_c_A": {"r²SCAN+rVV10": [0.034, 0.091, 0.0], "PBEsol": [0.031, 0.096, 0.0], "LDA": [-0.003, 0.036, 0.074]}, "polarisation_of_the_ions'_shifts_by_formal_charges_uC_per_cm2": {"r²SCAN+rVV10": 2.9, "PBEsol": 2.1, "LDA": 13.4}, "saddles_that_it_left": {"LDA": ["Cm, with a vibration of 33i per cm, for a gain of 6.95 meV per formula unit"]}, "as_a_film": {"normal_along_a_b_c": [0.68, 0.73, 0.0], "electrode's_a_c_A": {"r²SCAN+rVV10": [4.474, 3.161], "PBEsol": [4.472, 3.154], "LDA": [4.44, 3.14]}, "strain_of_a_c_that_sets_the_plane_percent": {"r²SCAN+rVV10": [-5.57, 0.77], "PBEsol": [-5.8, 1.1], "LDA": [-5.45, 1.28]}, "mean_stress_in_the_plane_GPa": {"r²SCAN+rVV10": -2.7, "PBEsol": -1.7, "LDA": -1.1}, "energy_over_the_stress-free_cell_meV_per_formula_unit": {"r²SCAN+rVV10": 76.7, "PBEsol": 69.7, "LDA": 44.2}}, "what_explains_them_in_r²SCAN+rVV10": {"by_element": {"Ti": {"mean_bond_A": 1.906, "shortest_bond_A": 1.766, "coordination": 5.0, "largest_shift_A": 0.59, "mean_PBEsol_born_charge_along_a_b_c_e": [5.28, 4.88, 5.87]}, "Y": {"mean_bond_A": 2.266, "shortest_bond_A": 2.2, "coordination": 6.1, "largest_shift_A": 0.34, "mean_PBEsol_born_charge_along_a_b_c_e": [4.07, 3.75, 4.4]}, "O": {"largest_shift_A": 0.51, "mean_PBEsol_born_charge_along_a_b_c_e": [-2.66, -2.45, -2.93]}}, "framework's_bonds": {"ideal": 45, "lost": 1, "new": 3}, "cations_on_the_sites_beside_each_anion_vacancy": ["Ti Ti Ti"], "valence_edge": {"over_the_mean_potential_at_the_oxygen_cores_eV": 122.4, "elements'_shares": {"O": 0.95}}, "conduction_edge": {"over_the_mean_potential_at_the_oxygen_cores_eV": 125.48, "elements'_shares": {"Ti": 0.93, "O": 0.07}}}, "changes": {"from": "rutile TiO₂ with 2 Y for Ti and 1 O vacancy in 8 formula units, in the lowest arrangement found, as a (110) film at 0% biaxial strain", "1000 over the static permittivity normal to the film": {"r²SCAN+rVV10": -10.4, "PBEsol": -8.8, "LDA": -13.0, "methods_agree_on_the_sign": "yes"}, "1000 over the mean static permittivity": {"r²SCAN+rVV10": -9.5, "PBEsol": -8.4, "LDA": -0.5, "methods_agree_on_the_sign": "yes"}, "the permittivity between fields of ±1 MV/cm normal to the film": {"r²SCAN+rVV10": 2.3, "PBEsol": 2.0, "LDA": 3.2, "methods_agree_on_the_sign": "yes"}, "the gap, in eV": {"r²SCAN+rVV10": 0.12, "PBEsol": 0.11, "LDA": -0.11, "HSE06": 0.14, "dielectric-dependent hybrid": 0.11, "methods_agree_on_the_sign": "no"}}, "r²SCAN+rVV10_structure": {"cell_A": [[5.389, 4.748, 0.0], [4.237, -4.237, 0.0], [-4.813, -0.256, -6.333]], "fractional_positions": {"Ti": "0.3449 0.8953 0.7822; 0.0627 0.6131 0.2178; 0.8808 0.3687 0.7370; 0.3217 0.2471 0.5000; 0.6438 0.1317 0.2630; 0.8224 0.6948 0.5000", "Y": "0.9589 0.0315 0.9972; 0.4617 0.5343 0.0028", "O": "0.3525 0.1605 0.7195; 0.4068 0.5792 0.7167; 0.0786 0.7279 0.5000; 0.1901 0.3625 0.2833; 0.1331 0.9410 0.2805; 0.1416 0.5138 0.9853; 0.9148 0.0457 0.7088; 0.7976 0.6735 0.7215; 0.5671 0.2026 0.5000; 0.9144 0.3281 0.5000; 0.5762 0.4520 0.2785; 0.3150 0.9441 0.0068; 0.6563 0.0285 0.0147; 0.7060 0.8368 0.2912; 0.8082 0.4373 0.9932"}}, "notes_on_the_results": {"doubts": ["The rutile cell ends in another form in the LDA than in r²SCAN+rVV10 and PBEsol, so their values are for different structures, in which some distances differ by about 0.8 Å or more, even at one volume.", "The rutile cell may be better seen as another phase, since in r²SCAN+rVV10 and PBEsol 1 of its Ti's octahedra has twisted into a trigonal prism.", "The rutile cell may be better seen as another phase, since in the LDA 2 of its Ti's octahedra have twisted into trigonal prisms.", "The rutile cell is partly rebuilt, since in r²SCAN+rVV10 and PBEsol its framework has 3 bonds that the ideal phase lacks.", "The rutile cell is partly rebuilt, since in the LDA its framework has 4 bonds that the ideal phase lacks.", "The functionals differ more than twofold on the polarisation of its ions' shifts, so their static permittivities are for different states.", "The dopants have one of several orientations to the film, the same at every strain. In the stress-free cell, PBEsol's permittivity is 14.1 normal to this plane, and 14.1 to 46.4 over the planes that are equivalent without dopants or distortions.", "Since the film keeps the shear of its dopants' order, lengths in its plane differ by up to 5.3% in r²SCAN+rVV10 from those of an unsheared film on that electrode, whose permittivity could differ by tens of percent.", "In r²SCAN+rVV10, PBEsol and the LDA the cell is polar, so its permittivity may be a frozen ferroelectric's, and far from that at room temperature."]}, "run_times": ["a search with the learned potential PET-MAD, 3 runs (12 to 23 atoms): 35 to 126 s each on 16 vCPUs (AMD EPYC).", "a search with the learned potential PET-MAD (23 atoms): 186 s on 32 vCPUs (AMD EPYC).", "PBEsol relaxation in VASP, 5 runs (12 to 23 atoms): 243 to 479 s each on 16 vCPUs (AMD EPYC).", "PBEsol forces on displaced atoms in VASP, 10 runs (23 atoms): 839 to 1,573 s each on 16 vCPUs (AMD EPYC, Intel Xeon).", "r²SCAN+rVV10 relaxation in VASP, 3 runs (12 to 23 atoms): 979 to 1,190 s each on 16 vCPUs (AMD EPYC).", "PBEsol permittivity and Born charges by perturbation theory in VASP, 3 runs (23 atoms): 855 to 1,558 s each on 16 vCPUs (AMD EPYC, Intel Xeon).", "r²SCAN+rVV10 forces on displaced atoms in VASP, 8 runs (23 atoms): 718 to 906 s each on 16 vCPUs (AMD EPYC, Intel Xeon).", "r²SCAN+rVV10 relaxation under constant forces in VASP, 2 runs (23 atoms): 1,273 to 1,301 s each on 16 vCPUs (AMD EPYC).", "r²SCAN+rVV10 levels on a fine mesh in VASP (23 atoms): 788 s on 16 vCPUs (AMD EPYC).", "PBEsol relaxation under constant forces in VASP, 2 runs (23 atoms): 280 to 292 s each on 16 vCPUs (AMD EPYC).", "PBEsol levels on a fine mesh in VASP, 3 runs (23 atoms): 292 to 405 s each on 16 vCPUs (AMD EPYC, Intel Xeon).", "LDA relaxation in VASP, 4 runs (12 to 23 atoms): 249 to 966 s each on 16 vCPUs (AMD EPYC).", "LDA forces on displaced atoms in VASP, 11 runs (23 atoms): 142 to 1,155 s each on 16 vCPUs (AMD EPYC, Intel Xeon).", "LDA permittivity and Born charges by perturbation theory in VASP (23 atoms): 1,668 s on 16 vCPUs (AMD EPYC).", "LDA relaxation under constant forces in VASP, 2 runs (23 atoms): 240 to 259 s each on 16 vCPUs (Intel Xeon).", "LDA levels on a fine mesh in VASP (23 atoms): 328 s on 16 vCPUs (AMD EPYC).", "HSE06 single point in VASP, 2 runs (23 atoms): 855 to 970 s each on 32 vCPUs (AMD EPYC, Intel Xeon).", "dielectric-dependent hybrid single point in VASP (23 atoms): 769 s on 32 vCPUs (AMD EPYC)."]}